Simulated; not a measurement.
{"formula": "InAlCrF6", "space_group": "C2", "property": "orbital make-up of the electronic states", "method": {"name": "r²SCAN+U (U = 1 eV on Cr), with Löwdin's projections of the states", "program": "our DFT code", "known_error": "In our tests on eleven compounds of Cr to Ni, VASP's U, which acts on other orbitals than our DFT code's, gave the d states 1 to 9 points more of the valence edge, in one made the lowest empty state another band's, and moved the d states' centre up by up to 0.4 eV and the anion's p down by up to 0.6 in the five where those were compared, while another choice of orbitals often changes a share by 10 to 60% of itself."}, "notes": ["Our DFT code projects the states on free atoms' orbitals, made orthogonal by Löwdin's method, and our own script averages over energy, so counts and shares are approximate.", "A shell's centre is the mean energy of the middle 80% of its filled states, over all its element's atoms, and its marks are the means around their 10% and 90% points. Its count includes its share of the bonds, so a formally empty shell has one too.", "What a shell has below the lowest energy that is counted, as in the 2s bands of N, O and F, is left out, so its count can be short.", "Energies are from the valence-band top, and states are counted down to −12 eV, or −17 for In 5s. A shell may have gaps between its marks, so its centre is a mean and needn't be a level. Weight in a distant band can pull a mark far out, and the centre too.", "The U lowers the filled states of the shell that it acts on and raises the empty ones, so these figures depend on its size.", "The shares of the highest filled and the lowest empty state are means over any states that are degenerate with them. Those within 0.3 eV can differ, since a flatter band nearby can outweigh that state.", "The rest of the states lies in shells that aren't named, such as most elements' outer s, or in no orbital, as between the atoms. Most metals' empty p shells aren't projected on, so their neighbours' counts and shares take in part of that weight.", "These states are calculated without spin–orbit coupling, which would split In 5p.", "The remaining notes are on the crystal's structure and ground state.", "In our tests on five chlorides and bromides, the gap in r²SCAN with a U was up to 1.5 eV too narrow. We have tested no fluoride, whose gap may be several eV too narrow.", "r²SCAN+U can choose the wrong magnetic order, or give one to a crystal that really has none."], "caution": "The crystal's structure or ground state is in some doubt; see the notes after the results.", "values": {"filled_shells": {"In 5s": {"electrons_per_atom": 1.9, "centre_eV": -2.44, "lower_mark_eV": -6.6, "upper_mark_eV": -1.8}, "In 5p": {"electrons_per_atom": 0.3, "centre_eV": -6.12, "lower_mark_eV": -7.7, "upper_mark_eV": -3.2}, "Al 3p": {"electrons_per_atom": 0.5, "centre_eV": -7.2, "lower_mark_eV": -7.7, "upper_mark_eV": -3.9}, "Cr 3d": {"electrons_per_atom": 4.3, "centre_eV": -1.62, "lower_mark_eV": -6.4, "upper_mark_eV": -0.1}, "F 2p": {"electrons_per_atom": 5.7, "centre_eV": -6.13, "lower_mark_eV": -7.8, "upper_mark_eV": -4.9}}, "shares_within_0.3_eV_of_the_valence_band_top_percent": {"Cr 3d": 81, "F 2p": 12, "In 5s": 1, "In 5p": 1, "the rest": 5}, "shares_within_0.3_eV_of_the_conduction_band_bottom_percent": {"Cr 3d": 78, "F 2p": 12, "In 5p": 3, "Al 3p": 1, "the rest": 6}, "shares_of_the_highest_filled_state_percent": {"Cr 3d": 81, "F 2p": 13, "In 5s": 1, "the rest": 4}, "shares_of_the_lowest_empty_state_percent": {"Cr 3d": 74, "F 2p": 10, "In 5p": 7, "Al 3p": 1, "In 5s": 1, "the rest": 6}, "other_spins_edge_below_the_valence_band_top_eV": 1.66, "other_spins_edge_above_the_conduction_band_bottom_eV": 0.4, "top_and_bottom_have_opposite_spins": false}, "structure": {"cell": {"a": 5.537, "b": 8.86, "c": 5.88, "beta": 91.19}, "sites": [["In", "2a", 0, 0, 0], ["Al", "2b", 0, 0.3226, 0.5], ["Cr", "2b", 0, 0.6607, 0.5], ["F", "4c", 0.1165, 0.4801, 0.6758], ["F", "4c", 0.1304, 0.189, 0.6928], ["F", "4c", 0.2144, 0.816, 0.6516]], "relaxed_in": "r²SCAN+U (U = 1 eV on Cr)", "starting_structure": "a calculated one from the Alexandria database"}, "ground_state": {"method": "r²SCAN+U", "program": "our DFT code", "energy_above_hull_meV_per_atom": 105, "magnetic_order": "ferromagnetic", "kind_of_order_is_decided_in_this_method": false}, "notes_on_the_results": {"notes": ["The remaining notes are on the crystal's structure and ground state.", "The magnetic order is undecided, since the lowest states are too close to rank with confidence.", "The gap depends on the order: in r²SCAN+U and on the same k-points, another state, with opposed spins and no net moment, has a gap that is 0.07 eV wider.", "The electrons with a U may settle in several states, and this is the lowest that a search found in this cell."]}, "run_times": {"this_property": ["Our DFT code, r²SCAN+U single point with density of states (9 atoms, 180 k-points, 1,440-point k-mesh for the density of states, spin-polarised): 54 s on 16 vCPUs (AMD EPYC)."]}}